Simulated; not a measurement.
{"formula": "BaZnMo2O8", "space_group": "P-3m1", "property": "surface energy and band edges", "of": {"face": "(1 0 -1 0)", "termination": "O (out of MoO2), with MoO (out of MoO2) at 1.69 Å and 2 O at 2.54 Å beneath it as cut"}, "method": {"name": "r²SCAN on a slab, with HSE06 for the band edges that are marked so", "program": "dft", "known_error": "In our tests on ten faces, ionisation energies were on average 0.4 eV off in HSE06 and 0.8 in r²SCAN, and up to 1.1 and 1.7 too low (MgO), and seven faces' affinities 0.3 and 0.4 eV off on average, and up to 0.9 and 1.2; the surface energy is untested."}, "notes": ["The band edges are the crystal's own, and leave out the face's states in the gap.", "The cut isn't flat, but goes round some atoms.", "The cut breaks 9.8 Ba–O (2.79 to 3.31 Å) and 4.9 Zn–O (2.06 Å) bonds per nm², for the two new faces together.", "The slab is bare and stoichiometric. A learned potential (PET-OMat) chose its cut and starting positions, from which r²SCAN relaxed it, with its middle held. A reconstruction may have been missed.", "The remaining notes are on the crystal's structure and ground state.", "In a wide-gap oxide of Ti, V, Nb, Ta, Mo or W, the gap in r²SCAN is typically 0 to 15% below the measured edge of absorption, by our tests."], "caution": "Some of these results are doubtful; see the notes after them.", "values": {"surface_energy_J_per_m2": 0.48, "ionisation_energy_eV": 8.95, "electron_affinity_eV": 4.4, "ionisation_energy_hse06_eV": 9.84, "electron_affinity_hse06_eV": 4.1, "gap_at_face_eV": 3.84, "filled_surface_states_above_valence_top_eV": 0.55, "empty_surface_states_below_conduction_bottom_eV": 0.16, "tensile_surface_stress_averaged_over_directions_N_per_m": 0.1, "outer_atoms_move_out_from_slab_middle_A": {"O": -0.18}}, "structure": {"cell": {"a": 5.728, "c": 7.118}, "sites": [["Ba", "1a", 0, 0, 0], ["Zn", "1b", 0, 0, 0.5], ["Mo", "2d", "1/3", "2/3", 0.2471], ["O", "2d", "1/3", "2/3", 0.0014], ["O", "6i", 0.1626, 0.8374, 0.3195]], "relaxed_in": "r²SCAN", "starting_structure": "a calculated one from the Alexandria database", "slab": {"atoms": 60, "thickness_A": 24.8, "surface_cell": {"a": 5.73, "b": 7.12, "gamma": 90.0}}}, "ground_state": {"method": "r²SCAN", "program": "dft", "energy_above_hull_meV_per_atom": 33, "magnetic_order": "none"}, "notes_on_the_results": {"notes": ["The surface energy isn't converged with thickness: a thinner slab gives 0.55 J/m².", "The surface stress isn't converged with thickness: a thinner slab gives 0.8 N/m."]}, "run_times": {"this_property": ["The learned potential PET-OMat, first guess at the structure, which DFT may not use (12 atoms): 8 s on 4 vCPUs (Intel Xeon).", "The learned potential PET-OMat, screening and relaxations of candidate slabs, 3 runs (at most 128 atoms): from 92 s (1 face) to 9.7 min (12 faces) on 16 vCPUs (Intel Xeon), summing to 15 min.", "r²SCAN relaxation in a fixed cell, 6 runs (cell with vacuum): from 13 s (36 atoms, 9 k-points, 6 steps) to 54 s (72 atoms, 6 k-points, 7 steps) on 16 vCPUs, summing to 3.2 min.", "r²SCAN single point, 6 runs (cell with vacuum): from 13 s (36 atoms, 12 k-points) to 2.0 min (72 atoms, 8 k-points) on 16 vCPUs, summing to 4.6 min.", "r²SCAN single point, 6 runs: from 10 s (12 atoms, 72 k-points) to 31 s (48 atoms, 3 k-points, cell with vacuum) on 4 vCPUs, summing to 1.9 min.", "r²SCAN single point with band energies, 3 runs (cell with vacuum): from 36 s (60 atoms, 12 k-points, bands at 22 k-points) to 77 s (72 atoms, 8 k-points, bands at 18 k-points) on 16 vCPUs (AMD EPYC), summing to 2.8 min.", "r²SCAN single point with band energies (12 atoms, 36 k-points, bands at 1 k-point): 5 s on 4 vCPUs (Intel Xeon).", "HSE06 single point with band energies (12 atoms, 36 k-points, bands at 2 k-points): 18 s on 16 vCPUs (AMD EPYC).", "HSE06 single point, 3 runs (cell with vacuum): from 26 s (36 atoms, 6 k-points) to 52 s (48 atoms, 3 k-points) on 16 vCPUs, summing to 1.8 min.", "Together these used 7.4 vCPU-hours.", "These runs were for 3 cuts of its faces together."]}}